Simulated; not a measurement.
{"step": "CO2* → CO* + O*", "face": "NiAl(110)", "about": "Part of a network of reactions for the thermal atomic layer deposition of NiAl on itself. The slab was cut from the crystal at rev-vdW-DF2's lattice (a = 2.881 Å), and is 6.2 Å thick, with its lowest 50% of atoms held and Al and Ni outermost. In rev-vdW-DF2 it had the lowest surface energy of 8 endings of 5 low-index faces that aren't polar, each in its smallest cell, at chemical potentials midway between those of the film's equilibria with its two neighbouring solids. In rev-vdW-DF2's tests of this slab with Cl, CO and an adatom, a finer k-mesh than the energies' moved an energy of adsorption by up to 0.02 eV (1.2%), a wider cell (where the site was the same) by 0.01 eV (1.1%), and more held layers by 0.04 eV (2.9%), where the percentages are of those energies' mean size.", "method": "Plane-wave PAW DFT in our DFT code. rev-vdW-DF2 made the structures and vibrations, from starts that learned potentials proposed, and r²SCAN+rVV10, optB88-vdW and RPBE are single points on those structures. optB88-vdW is close kin to rev-vdW-DF2, so their agreement shows little, and RPBE has no dispersion, so it binds large fragments too weakly. A star marks what is adsorbed. Each fragment is alone in its cell on a clean face, where a film that grows is crowded and rough. Energies are electronic, with no zero-point energy unless they say so. The slab is Al32Ni32, with its lowest 32 atoms held, in a cell of 0.94 nm² by 22.5 Å, with a dipole correction. Its k-mesh is 2×2 shifted for structures and 3×3 for energies, which are extrapolated from a Gaussian smearing of 0.2 eV. Each energy had a search for lower electronic states. rev-vdW-DF2's also tested for a magnet, and the other methods have spin only where it found one. Wavenumbers are with the slab held still, so by the reduced mass the stretch of a bond to one of its atoms is too low, by up to about half where that atom is much the lighter. Reactants and products are each at their lowest found, and apart, from runs that aren't among those timed here. Free molecules and solids were relaxed in rev-vdW-DF2 too, in cells and meshes of their own, and each method has one cutoff for them and the slab. Atoms count as bonded within 1.22 times the sum of their covalent radii plus 0.1 Å, and hollows of different stacking aren't told apart.", "search": "The learned potential PET-MAD began 18 scans and 40 guesses with the bonds half made, and refined the lowest, which it also tried at 24 other places. Another learned potential climbed from 32 copies of the lowest tops. DFT tried 1 of the lowest paths, and a lower one may exist. Moves between sites and conformers are taken to be faster than the step. One calculator jumped between all these structures, which is the likely cause of any warning on its trajectory's energy.", "known_errors": ["Against 15 barriers of small molecules on Ru, Rh, Ir and NiAl, derived from measurements (three are those of functionals that match molecular beams, one of them RPBE), the mean absolute error was 0.41 eV (46% of the mean size) in rev-vdW-DF2, 0.50 (55%) in r²SCAN+rVV10, 0.35 (39%) in optB88-vdW and 0.16 (18%) in RPBE. On average rev-vdW-DF2 put the 7 from the gas 0.56 eV (77%) too low, the 5 splittings on the surface 0.29 eV (31%) too low and the 3 recombinations 0.28 eV (22%) too high. In rev-vdW-DF2, 29 differences between them of over 0.2 eV (0.87 on average) were 58% off, and 86% had the right sign. So rev-vdW-DF2 missed our pass mark (0.2 eV and 25%, with differences under 50% off and 85% right in sign). RPBE met it. Trends between faces are barely tested. No measured case had a halogen, a precursor or a large ligand, or was on Mo or a silicide.", "A random 162 steps were searched again on PET-MAD alone, about three times as hard and from another seed. In rev-vdW-DF2 its top was over 0.1 eV lower (about 14% of a typical barrier) in 24, and that much higher in 11. Only 10 of the lower ones were converged saddles that lead to the products, and those were at most 0.5 eV lower.", "As a test of the program alone, VASP made r²SCAN+rVV10 single points on the same structures for 1099 steps of smaller fragments without spin. Its barriers differed from our DFT code's by a mean 0.004 eV (0.6% of their mean size), and by at most 0.03."], "outcome": "The top is a saddle that was converged on DFT's forces, with a negative curvature along its mode. DFT relaxations from its two sides gave the structures before and after it. Those could stop at 0.05 eV/Å, so either may be a shelf and no true minimum.", "top_above_the_reactants_eV": {"rev-vdW-DF2": 0.67, "r²SCAN+rVV10": 0.74, "optB88-vdW": 0.64, "RPBE": 0.59, "range": "0.15 eV, 23% of their mean size (0.10 eV without RPBE)"}, "top_above_the_free_molecule_eV": {"rev-vdW-DF2": -0.03, "r²SCAN+rVV10": -0.15, "optB88-vdW": -0.1, "RPBE": 0.78, "range": "0.93 eV, 351% of their mean size (0.12 eV without RPBE)", "signs": "differ, but only by RPBE's"}, "reaction_energy_eV": {"rev-vdW-DF2": -0.61, "r²SCAN+rVV10": -0.66, "optB88-vdW": -0.69, "RPBE": -0.76, "range": "0.15 eV, 22% of their mean size (0.08 eV without RPBE)", "signs": "agree"}, "rates": {"about": "By transition-state theory, at kT/h over the highest in free energy of the top and the two sides, with no tunnelling, diffusion or count of equivalent paths. Where two fragments meet, a constant is per site, and is to be multiplied by both coverages. The adsorbate's atoms vibrate harmonically on a rigid slab, with imaginary modes and those under 50 cm⁻¹ raised to that, which understates the entropy of what is loosely bound.", "°C": [200, 300, 400], "forward": {"rev-vdW-DF2_zero_point_change_to_the_top_eV": -0.04, "rev-vdW-DF2_prefactor_over_the_top_at_300_°C_per_s": "2.1e+13", "log10_rate_constant_per_s": {"rev-vdW-DF2": [6.6, 7.8, 8.7], "r²SCAN+rVV10": [5.9, 7.2, 8.2], "optB88-vdW": [6.9, 8.1, 8.9], "RPBE": [7.5, 8.6, 9.3], "range": [1.6, 1.4, 1.1], "range_without_RPBE": [1.0, 0.9, 0.7]}}, "backward": {"rev-vdW-DF2_zero_point_change_to_the_top_eV": -0.02, "rev-vdW-DF2_prefactor_over_the_top_at_300_°C_per_s": "3.4e+12", "log10_rate_constant_per_s": {"rev-vdW-DF2": [-0.9, 1.5, 3.1], "r²SCAN+rVV10": [-2.2, 0.4, 2.2], "optB88-vdW": [-1.4, 1.1, 2.8], "RPBE": [-1.6, 0.9, 2.6], "range": [1.3, 1.1, 0.9], "range_without_RPBE": [1.3, 1.1, 0.9]}}, "from_the_gas": {"about": "Of an ideal gas that is trapped at every collision, and then either leaves or takes this step, on 15 sites a nm².", "collisions_per_site_and_s_at_10_Pa": [12000.0, 11000.0, 10000.0], "log10_chance_per_collision": {"rev-vdW-DF2": [-2.5, -2.5, -2.5], "r²SCAN+rVV10": [-1.3, -1.5, -1.6], "optB88-vdW": [-1.7, -1.9, -1.9], "RPBE": [-11.1, -9.6, -8.5], "range": [9.8, 8.1, 6.9], "range_without_RPBE": [1.2, 1.0, 0.9]}}}, "in_rev-vdW-DF2": {"apart": {"CO2*": "O to 1 Al (×2); C to 2 Al and 1 Ni", "CO*": "C to 1 Ni", "O*": "O to 2 Al and 1 Ni"}, "along_the_path": {"before": {"eV_against_the_top_on_the_structures_mesh": -0.28, "parting_O1–C2_Å": 1.32, "bonded": "O to 1 Al; C to 1 Ni"}, "top": {"eV_against_the_top_on_the_structures_mesh": 0.0, "parting_O1–C2_Å": 1.78, "bonded": "O to 1 Al and 1 Ni; C to 1 Ni"}, "after": {"eV_against_the_top_on_the_structures_mesh": -1.42, "parting_O1–C2_Å": 3.18, "bonded": "O to 2 Al and 1 Ni; C to 1 Ni"}}, "at_the_top": {"bonds_to_the_slab_Å": {"O1–Al(s)": [1.78], "O1–Ni(s)": [1.99], "C2–Ni(s)": [1.88]}, "own_bonds_Å": {"O1–C2": 1.78, "C2–O3": 1.17}, "bader_charge_e": -1.35, "bader_charges_e": {"O1": -1.21, "C2": 0.97, "O3": -1.11}, "work_function_eV": {"clean": 4.89, "with_it": 5.43}, "d_band_centre_of_the_bonded_atoms_when_clean_eV": -1.53, "largest_move_of_a_slab_atom_Å": 0.2, "wavenumbers_cm-1": "335i 64 130 265 317 406 455 615 1866", "structure_Å": "O1 0.00 0.00 1.25; C2 -1.61 -0.64 1.65; O3 -1.83 -0.62 2.80; Al(s) 0.60 -1.18 0.06; Ni(s) -0.36 1.37 -0.14; Ni(s) -2.18 -1.12 -0.08"}}, "notes": ["In RPBE the reactant lies above the free molecule at this structure, so that method's rates here mean little.", "No barrier was sought between the gas and its adsorbed state."], "run_times": ["a search for a fragment's poses with the learned potential PET-MAD (67 atoms): 356 s on 16 vCPUs (AMD EPYC).", "a search for a step's saddles with the learned potential PET-MAD (67 atoms): 773 s on 16 vCPUs (AMD EPYC).", "rev-vdW-DF2 search for a saddle and its ends in our DFT code, with the learned potential PET-MAD choosing the steps (67 atoms): 423 s on 16 vCPUs (AMD EPYC).", "rev-vdW-DF2 relaxation of a slab in our DFT code (64 atoms): 23 s on 16 vCPUs (AMD EPYC).", "rev-vdW-DF2 single point on a slab in our DFT code, with a search for lower electronic states, 3 runs (64 to 67 atoms): 11 to 159 s each on 16 vCPUs (AMD EPYC).", "r²SCAN+rVV10 single point on a slab in our DFT code, with a search for lower electronic states, 2 runs (64 to 67 atoms): 71 to 94 s each on 16 vCPUs (AMD EPYC).", "optB88-vdW single point on a slab in our DFT code, with a search for lower electronic states, 2 runs (64 to 67 atoms): 18 to 31 s each on 16 vCPUs (AMD EPYC).", "RPBE single point on a slab in our DFT code, with a search for lower electronic states, 2 runs (64 to 67 atoms): 17 to 25 s each on 16 vCPUs (AMD EPYC).", "searches for saddles and their ends with a learned potential, and not DFT (67 atoms): 24 s on one shared H100.", "rev-vdW-DF2 force constants of an adsorbate by finite differences in our DFT code (67 atoms): 181 s on 16 vCPUs (AMD EPYC)."]}